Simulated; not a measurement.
{"material": "amorphous Sb₄₁Se₅₉", "family": "selector and phase-change alloys", "design": {"base": "Se", "second": "Sb", "second_percent": 41, "third": null, "third_percent": 0, "fourth": null, "fourth_percent": 0}, "nominal_atomic_percent": {"Sb": 41.0, "Se": 59.0}, "method": "One cell of this glass, which learned potentials quenched from the melt and DFT then relaxed. One cell's values scatter about the glass's. The melts were cooled under a load, which was chosen to bring six trial glasses near their measured densities. So fast a quench leaves more disorder than a real glass has, and the composition may really crystallise or unmix. VASP then calculated the cells in r²SCAN+rVV10 at one k-point, without spin. A cell counts as relaxed if no force is over 0.15 eV/Å. A learned potential proposes how the ions follow a strain or a field, and directions in which it slides are pinned. That can leave one cell's modulus a fifth too high. The moduli are Voigt's averages, an upper bound. Neighbours are counted within 0.4 Å of the sum of their covalent radii but not across four-membered rings, and their means are over the atoms. The mean bond length averages each kind of bond's median. The formation energy is from the elements' crystals and molecules, whose runs had their own cutoff and k-meshes, with no correction. The electrons' responses are plain r²SCAN's. The spectrum is of independent electrons on a finer mesh, with the empty bands raised by HSE06's shift. Tauc's line is fitted where α is 100,000 to 400,000 per cm. The index is at 1550 nm, from that spectrum alone. The index leaves out the defects' absorption, below the Tauc gap or under 0.25 eV in r²SCAN. A nearly gapless cell's index can be a fifth from the others'.", "check_against_measurements": {"summary": "Against measurements on chalcogenide films and glasses, this method's mean error, and its root-mean-square error in a change, were: density 3% low and 4% (32 cases, and 1 with no value); Young's modulus 14% low and 20% (32 cases); index 7% high and 11% (18 cases); dielectric constant κ 4% high and 24% (8 cases, and 2 with no value); Tauc gap 22% low and 29% (27 cases). Over amorphous materials of all sorts, they were 1% high and 2% for 50 bond lengths, and 1% high and 13% for 53 coordination numbers. Between like materials the Tauc gap did no better than predicting no change. There were too few cases to judge dielectric constant κ. No formation energy or thermal conductivity was compared.", "properties": {"density": {"bar": "met", "least_change_taken_as_resolved": "10%"}, "Young's modulus": {"bar": "missed, with an error in a change of 20%, against a bar of 13% and 44% for predicting no change", "least_change_taken_as_resolved": "22%"}, "refractive index": {"bar": "missed, with an error in a change of 11%, against a bar of 3.5% and 22% for predicting no change", "least_change_taken_as_resolved": "13%"}, "mean bond length": {"bar": "missed, with an error in a change of 2.7% among films, against a bar of 2% and 22% for predicting no change", "least_change_taken_as_resolved": "4%"}, "mean coordination number": {"bar": "missed, with an error in a change of 13% (15% among films), against a bar of 10% and 69% for predicting no change", "least_change_taken_as_resolved": "17%"}}, "failed": {"Tauc gap, between like materials": "an error in a change of 29%, against a bar of 9% and 24% for predicting no change"}}, "atoms_in_the_cell": {"Sb": 40, "Se": 58}, "density_g_per_cm3": 5.139, "youngs_modulus_gpa": 17.476, "mean_coordination": 2.449, "mean_bond_length_angstrom": 2.636, "formation_energy_ev_per_atom": -0.184, "static_dielectric_constant": 27.44, "refractive_index": 3.249, "tauc_gap_ev": 1.384, "bulk_modulus_gpa": 14.15, "shear_modulus_gpa": 6.752, "electronic_dielectric_constant": 10.008, "hse06_gap_between_levels_at_gamma_ev": 1.276, "failures": [], "structure_from_the_learned_potential": {"cubic_cell_side_angstrom": 14.387, "positions_angstrom": {"Sb": [[8.013, 13.887, 10.499], [5.623, 7.831, 3.333], [13.548, 8.564, 6.514], [2.294, 12.511, 14.058], [4.127, 5.128, 5.446], [11.491, 2.516, 11.92], [2.926, 4.254, 1.583], [6.641, 1.133, 3.585], [9.509, 3.619, 1.325], [1.615, 0.441, 3.401], [10.024, 9.073, 11.002], [14.368, 3.174, 9.742], [13.179, 11.164, 12.361], [2.795, 1.947, 7.335], [7.672, 11.673, 2.275], [8.653, 6.622, 13.375], [13.363, 11.927, 2.475], [13.454, 13.101, 6.086], [11.199, 11.868, 8.796], [2.411, 6.736, 12.775], [4.539, 12.849, 5.781], [7.122, 10.261, 7.899], [5.635, 4.252, 12.476], [4.157, 14.161, 10.856], [3.152, 8.993, 7.061], [0.624, 5.08, 6.059], [13.437, 3.245, 1.088], [1.138, 8.858, 1.418], [9.538, 8.291, 2.518], [12.919, 6.258, 11.895], [12.721, 6.366, 3.087], [6.328, 7.121, 10.105], [5.027, 0.963, 0.407], [10.279, 14.066, 3.981], [4.313, 10.366, 10.808], [8.817, 2.057, 7.715], [0.427, 0.045, 12.028], [5.628, 9.828, 13.92], [7.706, 5.09, 5.586], [11.169, 4.242, 6.07]], "Se": [[5.381, 3.419, 1.419], [2.81, 5.268, 7.662], [5.906, 14.284, 8.955], [4.589, 13.894, 3.276], [8.173, 9.811, 4.108], [0.82, 6.442, 10.717], [8.128, 10.272, 0.008], [2.592, 3.377, 4.224], [7.852, 13.592, 4.87], [6.05, 6.877, 13.094], [9.883, 9.525, 8.401], [6.531, 7.784, 7.43], [12.995, 9.594, 1.393], [11.061, 12.144, 5.535], [8.899, 4.735, 7.894], [10.153, 12.505, 1.875], [9.077, 13.229, 8.208], [11.35, 1.839, 7.155], [3.702, 10.542, 4.925], [3.004, 4.189, 12.878], [1.729, 10.031, 13.463], [2.649, 1.742, 9.981], [12.978, 0.926, 10.252], [0.392, 6.674, 0.16], [13.299, 6.166, 7.735], [3.761, 7.939, 10.109], [10.759, 7.193, 4.608], [11.905, 4.37, 10.037], [12.544, 8.569, 10.575], [2.238, 13.822, 6.617], [13.872, 3.359, 12.871], [10.889, 12.173, 11.346], [12.991, 3.943, 4.032], [0.872, 9.789, 8.037], [4.249, 11.061, 8.259], [5.853, 3.383, 6.233], [9.232, 3.287, 4.475], [8.895, 4.012, 13.142], [6.96, 10.42, 10.55], [11.236, 5.589, 0.969], [7.612, 6.565, 2.11], [1.123, 1.422, 1.041], [5.645, 4.62, 9.896], [5.756, 1.329, 12.252], [0.176, 2.328, 7.217], [0.057, 11.111, 4.752], [7.492, 0.553, 1.115], [0.46, 12.21, 10.632], [0.885, 7.595, 4.819], [13.254, 13.381, 13.845], [3.63, 6.748, 1.931], [9.342, 6.539, 10.814], [13.445, 0.444, 4.116], [11.318, 1.72, 0.98], [1.718, 12.176, 2.24], [4.91, 12.42, 13.915], [8.922, 1.976, 10.322], [4.859, 9.949, 2.004]]}}, "structure_relaxed_by_dft": {"cubic_cell_side_angstrom": 14.508, "positions_angstrom": {"Sb": [[8.606, 13.988, 10.187], [5.964, 7.837, 3.475], [13.41, 8.555, 6.733], [2.279, 12.383, 14.182], [3.817, 6.225, 5.56], [11.516, 2.427, 11.894], [3.054, 4.03, 1.78], [6.629, 1.115, 3.845], [9.916, 3.699, 1.433], [1.706, 0.506, 3.465], [9.859, 9.008, 11.139], [0.097, 3.068, 9.591], [13.498, 11.131, 12.153], [2.886, 1.868, 7.39], [7.621, 11.664, 2.185], [8.569, 6.448, 13.457], [13.739, 11.908, 2.681], [13.529, 13.335, 6.08], [11.302, 11.524, 8.705], [2.327, 6.532, 12.755], [4.698, 13.022, 5.742], [6.431, 10.73, 8.106], [5.486, 4.1, 12.281], [5.029, 0.222, 11.115], [2.882, 8.78, 7.976], [1.04, 5.358, 5.891], [13.807, 3.086, 0.99], [1.27, 8.882, 1.339], [9.653, 8.395, 2.301], [12.871, 6.111, 12.108], [12.957, 6.524, 2.961], [5.853, 7.613, 10.523], [5.501, 0.908, 0.369], [10.317, 13.969, 3.668], [4.319, 11.814, 11.109], [9.083, 2.247, 7.43], [0.441, 0.021, 11.942], [5.492, 9.641, 14.155], [7.667, 5.344, 5.676], [11.338, 4.823, 6.107]], "Se": [[5.541, 3.294, 1.534], [2.577, 5.925, 7.994], [6.389, 0.065, 8.913], [4.685, 13.911, 3.202], [8.21, 9.773, 4.008], [0.611, 6.326, 10.825], [8.017, 10.132, 0.016], [2.44, 2.916, 4.169], [8.027, 13.562, 4.829], [5.943, 6.309, 13.593], [9.493, 9.595, 8.619], [6.096, 8.105, 7.939], [13.274, 9.646, 1.414], [11.428, 12.073, 5.06], [8.601, 4.723, 8.041], [10.129, 12.28, 1.683], [9.696, 13.386, 7.89], [11.667, 2.426, 7.115], [4.356, 10.584, 5.353], [2.965, 3.998, 12.997], [1.824, 9.925, 13.479], [2.371, 1.713, 9.978], [13.069, 0.894, 10.226], [0.514, 6.617, 0.159], [13.188, 6.067, 7.678], [3.346, 8.571, 10.522], [11.053, 7.601, 4.392], [11.752, 4.478, 10.328], [12.296, 8.324, 10.63], [2.276, 14.007, 6.438], [13.973, 3.342, 12.914], [11.172, 12.116, 11.224], [12.993, 4.203, 4.145], [0.437, 9.472, 8.612], [3.932, 11.554, 8.482], [5.368, 4.15, 5.601], [8.899, 3.318, 4.664], [8.96, 3.878, 13.46], [6.781, 10.99, 10.748], [11.484, 5.725, 0.864], [7.856, 6.504, 2.139], [1.108, 1.184, 0.923], [5.329, 5.114, 9.924], [7.044, 0.544, 12.758], [0.369, 2.444, 7.041], [0.338, 11.34, 5.018], [7.79, 0.695, 1.525], [0.642, 12.353, 10.502], [0.693, 7.86, 4.973], [13.526, 13.219, 13.768], [3.74, 6.464, 2.459], [8.823, 6.605, 10.842], [13.612, 0.526, 4.122], [11.594, 1.698, 0.974], [1.883, 11.93, 2.187], [4.976, 12.208, 14.165], [9.242, 2.017, 10.178], [4.864, 9.823, 2.15]]}}, "run_times": ["melt and quench on a learned NEP in LAMMPS, and an anneal on PET-MAD-S 1.6, 6 runs (98 to 102 atoms): 839 to 1,061 s each on 4 vCPUs (AMD EPYC).", "r²SCAN+rVV10 relaxation in VASP, 5 runs (98 to 102 atoms): 662 to 2,339 s each on 16 vCPUs (AMD EPYC).", "r²SCAN response to a field in VASP, 3 runs (98 to 102 atoms): 896 to 1,610 s each on 16 vCPUs (AMD EPYC, Intel Xeon).", "r²SCAN+rVV10 force constants in VASP, 3 runs (98 to 102 atoms): 415 to 604 s each on 16 vCPUs (AMD EPYC).", "r²SCAN+rVV10 elastic constants in VASP, 4 runs (98 to 102 atoms): 655 to 1,092 s each on 16 vCPUs (AMD EPYC, Intel Xeon).", "HSE06 levels in VASP, 3 runs (98 to 102 atoms): 147 to 196 s each on 16 vCPUs (AMD EPYC, Intel Xeon).", "r²SCAN optical spectrum in VASP, 3 runs (98 to 102 atoms): 347 to 614 s each on 16 vCPUs (AMD EPYC, Intel Xeon).", "r²SCAN+rVV10 elastic constants in VASP, with no result: 1,544 s on 16 vCPUs (AMD EPYC)."]}